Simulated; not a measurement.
{"step": "Rh(CH2CHCHCH2)(Cp)* + O* → Rh(CH2CHCHCH)(Cp)* + OH*", "abbreviations": {"Cp": "cyclopentadienyl, C5H5"}, "face": "Rh(100)", "about": "Part of a network of reactions for the thermal atomic layer deposition of Rh on itself. The slab was cut from the crystal at rev-vdW-DF2's lattice (a = 3.811 Å), and is 7.6 Å thick, with its lowest 60% of atoms held. In rev-vdW-DF2 its surface energy is 14% above that of the lowest face that was tried, (111). In rev-vdW-DF2's tests of this slab with Cl, CO and an adatom, a finer k-mesh than the energies' moved an energy of adsorption by up to 0.01 eV (0.6%), a wider cell (where the site was the same) by 0.007 eV (0.4%), and more held layers by 0.02 eV (1.1%), where the percentages are of those energies' mean size.", "method": "Plane-wave PAW DFT in our DFT code. rev-vdW-DF2 made the structures and vibrations, from starts that learned potentials proposed, and r²SCAN+rVV10, optB88-vdW and RPBE are single points on those structures. optB88-vdW is close kin to rev-vdW-DF2, so their agreement shows little, and RPBE has no dispersion, so it binds large fragments too weakly. A star marks what is adsorbed. Each fragment is alone in its cell on a clean face, where a film that grows is crowded and rough. Energies are electronic, with no zero-point energy unless they say so. The slab is Rh125, with its lowest 75 atoms held, in a cell of 1.82 nm² by 25 Å, with a dipole correction. Its k-mesh is 2×2 shifted for structures and 3×3 shifted for energies, which are extrapolated from a Gaussian smearing of 0.2 eV. Each energy had a search for lower electronic states. rev-vdW-DF2's also tested for a magnet, and the other methods have spin only where it found one. Wavenumbers are with the slab held still, so by the reduced mass the stretch of a bond to one of its atoms is too low, by up to about half where that atom is much the lighter. Reactants and products are each at their lowest found, and apart, from runs that aren't among those timed here. For a metal complex that any cycle doses, a whole silane, H2, O2, O3 and N2O, that is only among the forms in which it lands from the gas. Atoms count as bonded within 1.22 times the sum of their covalent radii plus 0.1 Å, and hollows of different stacking aren't told apart.", "search": "The learned potential PET-MAD began 18 scans and 40 guesses with the bonds half made, and refined the lowest, which it also tried at 24 other places. Another learned potential climbed from 32 copies of the lowest tops. DFT tried 3 of the lowest paths, and a lower one may exist. Moves between sites and conformers are taken to be faster than the step. One calculator jumped between all these structures, which is the likely cause of any warning on its trajectory's energy.", "known_errors": ["Against 15 barriers of small molecules on Ru, Rh, Ir and NiAl, derived from measurements (three are those of functionals that match molecular beams, one of them RPBE), the mean absolute error was 0.41 eV (46% of the mean size) in rev-vdW-DF2, 0.50 (55%) in r²SCAN+rVV10, 0.35 (39%) in optB88-vdW and 0.16 (18%) in RPBE. On average rev-vdW-DF2 put the 7 from the gas 0.56 eV (77%) too low, the 5 splittings on the surface 0.29 eV (31%) too low and the 3 recombinations 0.28 eV (22%) too high. In rev-vdW-DF2, 29 differences between them of over 0.2 eV (0.87 on average) were 58% off, and 86% had the right sign. So rev-vdW-DF2 missed our pass mark (0.2 eV and 25%, with differences under 50% off and 85% right in sign). RPBE met it. Trends between faces are barely tested. No measured case had a halogen, a precursor or a large ligand, or was on Mo or a silicide.", "In all 26 whole reactions that were checked against tabulated enthalpies (of metal halides, carbonyls and RuO₄), all four methods put the way from the gaseous precursor to the film too far uphill, by a mean 1.6 to 1.9 eV a molecule (47% to 57% of the mean size). Their spread doesn't show this error, and how it's shared among the steps is unknown.", "A random 162 steps were searched again on PET-MAD alone, about three times as hard and from another seed. In rev-vdW-DF2 its top was over 0.1 eV lower (about 14% of a typical barrier) in 24, and that much higher in 11. Only 10 of the lower ones were converged saddles that lead to the products, and those were at most 0.5 eV lower.", "As a test of the program alone, VASP made r²SCAN+rVV10 single points on the same structures for 1099 steps of smaller fragments without spin. Its barriers differed from our DFT code's by a mean 0.004 eV (0.6% of their mean size), and by at most 0.03."], "outcome": "The top is a saddle that was converged on DFT's forces, with a negative curvature along its mode. DFT relaxations from its two sides gave the structures before and after it. Those could stop at 0.05 eV/Å, so either may be a shelf and no true minimum.", "top_above_the_reactants_eV": {"rev-vdW-DF2": 1.16, "r²SCAN+rVV10": 1.25, "optB88-vdW": 1.3, "RPBE": 1.3, "range": "0.14 eV, 11% of their mean size (0.14 eV without RPBE)"}, "reaction_energy_eV": {"rev-vdW-DF2": -0.39, "r²SCAN+rVV10": -0.38, "optB88-vdW": -0.38, "RPBE": -0.35, "range": "0.04 eV, 11% of their mean size (0.01 eV without RPBE)", "signs": "agree"}, "rates": {"about": "By transition-state theory, at kT/h over the highest in free energy of the top and the two sides, with no tunnelling, diffusion or count of equivalent paths. Where two fragments meet, a constant is per site, and is to be multiplied by both coverages. The adsorbate's atoms vibrate harmonically on a rigid slab, with imaginary modes and those under 50 cm⁻¹ raised to that, which understates the entropy of what is loosely bound.", "°C": [200, 300, 400], "forward": {"rev-vdW-DF2_zero_point_change_to_the_top_eV": -0.18, "rev-vdW-DF2_prefactor_over_the_top_at_300_°C_per_s": "4.4e+11", "log10_rate_constant_per_s": {"rev-vdW-DF2": [1.1, 3.0, 4.3], "r²SCAN+rVV10": [0.2, 2.2, 3.6], "optB88-vdW": [-0.3, 1.7, 3.2], "RPBE": [-0.3, 1.7, 3.2], "range": [1.4, 1.3, 1.1], "range_without_RPBE": [1.4, 1.3, 1.1]}}, "backward": {"rev-vdW-DF2_zero_point_change_to_the_top_eV": -0.2, "rev-vdW-DF2_prefactor_over_the_top_at_300_°C_per_s": "2.2e+12", "log10_rate_constant_per_s": {"rev-vdW-DF2": [-2.1, 0.4, 2.2], "r²SCAN+rVV10": [-2.9, -0.3, 1.6], "optB88-vdW": [-3.5, -0.8, 1.2], "RPBE": [-3.1, -0.4, 1.5], "range": [1.4, 1.2, 1.0], "range_without_RPBE": [1.4, 1.2, 1.0]}}}, "in_rev-vdW-DF2": {"apart": {"Rh(CH2CHCHCH2)(Cp)*": "Rh to 4 Rh; C to 1 Rh (×5); C to 2 Rh (×2); H to 1 Rh", "O*": "O to 4 Rh", "Rh(CH2CHCHCH)(Cp)*": "Rh to 4 Rh; C to 1 Rh (×8)", "OH*": "O to 2 Rh"}, "along_the_path": {"before": {"eV_against_the_top_on_the_structures_mesh": -0.59, "parting_C2–H3_Å": 1.1, "forming_H3–O22_Å": 2.14, "bonded": "Rh to 4 Rh; C to 1 Rh (×5); C to 2 Rh (×2); H to 1 Rh; O to 2 Rh"}, "top": {"eV_against_the_top_on_the_structures_mesh": 0.0, "parting_C2–H3_Å": 1.34, "forming_H3–O22_Å": 1.27, "bonded": "Rh to 4 Rh; C to 1 Rh (×6); C to 2 Rh; H to 1 Rh; O to 2 Rh"}, "after": {"eV_against_the_top_on_the_structures_mesh": -1.08, "parting_C2–H3_Å": 2.48, "forming_H3–O22_Å": 0.98, "bonded": "Rh to 4 Rh; C to 1 Rh (×6); C to 2 Rh; H to 1 Rh; O to 2 Rh"}}, "at_the_top": {"bonds_to_the_slab_Å": {"Rh1–Rh(s)": [2.58, 2.6, 2.66, 2.72], "C2–Rh(s)": [2.05], "C5–Rh(s)": [2.18], "C7–Rh(s)": [2.16], "C9–Rh(s)": [2.12], "C12–Rh(s)": [2.3], "C14–Rh(s)": [2.17, 2.19], "H15–Rh(s)": [1.83], "C16–Rh(s)": [2.17], "O22–Rh(s)": [1.98, 1.99]}, "own_bonds_Å": {"Rh1–C2": 2.32, "C2–H3": 1.34, "C2–C5": 1.47, "C5–C7": 1.47, "Rh1–C9": 2.29, "C7–C9": 1.48, "Rh1–H11": 1.82, "C9–H11": 1.18, "C12–C14": 1.45, "C14–H15": 1.18, "C14–C16": 1.5, "Rh1–C18": 2.19, "C16–C18": 1.48, "Rh1–C20": 2.13, "C12–C20": 1.45, "C18–C20": 1.44}, "bader_charge_e": -0.96, "bader_charges_e": {"Rh1": 0.29, "C2": -0.38, "C5": -0.08, "C7": -0.08, "C9": -0.18, "C12": -0.07, "C14": -0.18, "C16": -0.13, "C18": -0.09, "C20": -0.09, "O22": -0.82}, "work_function_eV": {"clean": 5.37, "with_it": 4.53}, "d_band_centre_of_the_bonded_atoms_when_clean_eV": -1.69, "largest_move_of_a_slab_atom_Å": 0.3, "wavenumbers_cm-1": "1423i 85 119 130 139 153 172 189 219 236 292 317 319 357 359 376 385 422 457 498 523 536 558 626 699 729 738 753 754 780 800 818 837 841 868 885 920 926 976 977 999 1003 1028 1091 1118 1131 1143 1159 1202 1244 1277 1283 1285 1317 1349 1450 2115 2183 2698 2751 2945 2952 2968 3088 3102 3107", "structure_Å": "Rh1 0.00 0.00 1.87; C2 -1.38 1.86 1.90; H3 -2.69 2.16 1.82; H4 -1.53 1.20 2.80; C5 -0.62 3.12 2.00; H6 -1.07 3.94 2.58; C7 0.85 3.07 2.02; H8 1.35 3.89 2.57; C9 1.49 1.73 2.06; H10 2.56 1.74 2.32; H11 1.03 1.08 2.93; C12 -1.52 -2.17 2.52; H13 -2.58 -2.27 2.75; C14 -0.77 -3.12 1.72; H15 -1.13 -4.23 1.86; C16 0.69 -2.83 1.91; H17 1.37 -3.70 2.08; C18 0.75 -1.77 2.93; H19 1.65 -1.58 3.51; C20 -0.58 -1.43 3.35; H21 -0.86 -0.97 4.30; O22 -3.89 2.40 1.50; Rh(s) -1.41 -1.61 0.29; Rh(s) -1.38 1.10 -0.01; Rh(s) 1.35 -1.67 0.20; Rh(s) 1.46 1.12 0.03; Rh(s) -1.27 3.78 0.03; Rh(s) 1.38 3.75 0.04; Rh(s) -1.37 -4.40 0.05; Rh(s) -4.02 3.80 0.11; Rh(s) -4.05 1.02 0.07"}}, "notes": ["Whatever has over nine atoms other than H is in a wider cell than the rest. Each energy is taken against its own cell's clean slab."], "doubts": ["Some of these results are doubtful; see the notes after them."], "notes_on_the_results": {"doubts": ["Rh(CH2CHCHCH2)(Cp)* has a ring that lies on the slab, and holds its Rh by only one carbon, so it's well on the way to splitting.", "Rh(CH2CHCHCH)(Cp)* has a ring that lies on the slab, and holds its Rh by only one carbon, so it's well on the way to splitting."]}, "run_times": ["a search for a fragment's poses with the learned potential PET-MAD (146 atoms): 1,762 s on 16 vCPUs (AMD EPYC).", "a search for a step's saddles with the learned potential PET-MAD (147 atoms): 3,997 s on 16 vCPUs (Intel Xeon).", "rev-vdW-DF2 search for a saddle and its ends in our DFT code, with the learned potential PET-MAD choosing the steps, 2 runs (147 atoms): 1,689 to 2,572 s each on 16 vCPUs (Intel Xeon).", "rev-vdW-DF2 relaxation of a slab in our DFT code (125 atoms): 209 s on 16 vCPUs (Intel Xeon).", "a run of our DFT code that needed more memory, 2 runs (125 to 147 atoms): 549 to 912 s each on 16 vCPUs (Intel Xeon).", "rev-vdW-DF2 single point on a slab in our DFT code, with a search for lower electronic states, 2 runs (125 to 147 atoms): 451 to 1,073 s each on 32 vCPUs (AMD EPYC, Intel Xeon).", "r²SCAN+rVV10 single point on a slab in our DFT code, with a search for lower electronic states, 2 runs (125 to 147 atoms): 540 to 561 s each on 16 vCPUs (AMD EPYC, Intel Xeon).", "optB88-vdW single point on a slab in our DFT code, with a search for lower electronic states, 2 runs (125 to 147 atoms): 151 to 204 s each on 16 vCPUs (AMD EPYC).", "RPBE single point on a slab in our DFT code, with a search for lower electronic states, 2 runs (125 to 147 atoms): 209 to 285 s each on 16 vCPUs (Intel Xeon).", "rev-vdW-DF2 single point on a slab in our DFT code, with a search for lower electronic states (125 atoms): 210 s on 16 vCPUs (Intel Xeon).", "searches for saddles and their ends with a learned potential, and not DFT (147 atoms): 24 s on one shared H100.", "rev-vdW-DF2 force constants of an adsorbate by finite differences in our DFT code, 4 runs (147 atoms): 1,412 to 3,743 s each on 16 vCPUs (AMD EPYC, Intel Xeon)."]}